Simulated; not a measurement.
{"formula": "DyCo2Ge2", "space_group": "I4/mmm", "property": "magnetic moments under pressure", "method": {"name": "r²SCAN, from cells of slightly less and more volume with the shape and atoms relaxed, at 0 K", "program": "our DFT code", "known_error": "In our tests of r²SCAN on three strongly magnetic metals, the net moment's fall with pressure was within 12% of the measured one in two of them, but three times too small in YFe₂, and in 29 crystals whose d ln m/d ln V was 1 or more, another meta-GGA found no magnetic order in half, and typically differed by a factor of two in the rest; none of those tests used our PAW files with 4f in the core."}, "notes": ["The remaining notes are on the crystal's structure and ground state.", "Dy is calculated as trivalent, with its 4f electrons held in the core, so their moment and levels are left out. Its PAW file is pslibrary's, regenerated with an added f projector that was set by agreement with VASP.", "r²SCAN can give a metal moments that are too large, or that the real one lacks, and can choose the wrong order."], "caution": "The crystal's structure or ground state is in some doubt; see the notes after the results.", "values": {"log_moment_slope_with_log_volume": 3.7, "hydrostatic_bulk_modulus_GPa": 124}, "structure": {"cell": {"a": 3.996, "c": 9.828}, "sites": [["Dy", "2a", 0, 0, 0], ["Co", "4d", 0, 0.5, 0.25], ["Ge", "4e", 0, 0, 0.3698]], "relaxed_in": "r²SCAN", "starting_structure": "a calculated one from the Materials Project"}, "ground_state": {"method": "r²SCAN", "program": "our DFT code", "energy_above_hull_meV_per_atom": 0, "magnetic_order_without_4f_moments": "antiferromagnetic"}, "notes_on_the_results": {"notes": ["With 2% less and more volume (steps of 0.02 in ln V), and the shape and atoms relaxed, in the same magnetic order, the pressure changes by +2.60 and −2.37 GPa, which is a bulk modulus of 124 GPa. Each 1% of volume changes a by 0.37% and c by 0.27%.", "The integral of the spin density's size, which is 0.43 μB per atom, changes by −7.63% when squeezed and by +7.17% when stretched, so d ln m/d ln V is 3.70.", "The remaining notes are on the crystal's structure and ground state.", "In its magnetic order, a distortion strains the crystal by up to 1.1%, which is averaged out in the structure that is given."]}, "run_times": {"this_property": ["Our DFT code, r²SCAN relaxation in a fixed cell, 6 runs (10 atoms, 560 k-points, spin-polarised): from 25 s (2 steps) to 43 s (3 steps) on 16 vCPUs (AMD EPYC), summing to 3.5 min."]}}